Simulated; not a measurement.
{"formula": "Nb3In", "space_group": "Pm-3n", "property": "vacancy", "of": {"defect": "Nb vacancy", "charge": 0}, "method": {"name": "r²SCAN supercell, relaxed in a fixed cell", "program": "dft", "known_error": "In 25 pure metals the vacancy's energy was 0.3 eV from the measured one on average and up to 1.1 eV off; no alloy or metallic compound was checked, and of magnetic compounds only two oxides, whose O vacancies were 0.3 and 0.9 eV too high."}, "notes": ["It is in a supercell of 64 atoms that repeats every 10.6 Å.", "In the compound the chemical potential of Nb is at most its element's, and wherever it is lower, the vacancy costs less by as much.", "The remaining notes are on the crystal's structure and ground state.", "A real form can lie above another if it is made at high pressure or temperature. DFT can also misrank two forms, as r²SCAN puts rutile above anatase, and hcp Co above bcc."], "caution": "Some of these results are doubtful; see the notes after them.", "structure": {"cell": {"a": 5.306}, "sites": [["Nb", "6c", 0.25, 0, 0.5], ["In", "2a", 0, 0, 0]], "relaxed_in": "r²SCAN", "starting_structure": "a measured one from the Crystallography Open Database"}, "values": {"formation_energy_with_its_atom_put_in_its_element_eV": 1.88, "the_same_with_no_atom_moved_eV": 2.07, "element_as": "bcc Nb (space group Im-3m)", "change_of_net_moment_muB": 0.0}, "ground_state": {"method": "r²SCAN", "program": "dft", "energy_above_hull_meV_per_atom": 33, "magnetic_order": "none"}, "notes_on_the_results": {"notes": ["Another defect let the crystal relax to a form that is 4 meV per atom lower, so the crystal may be unstable, though in a metal so small a gain may come from the sampling of k-points.", "Relaxing moves the nearest atoms: 2 Nb by 0.07 Å outwards on average; 4 In by 0.10 Å inwards on average.", "The vacancy is set against the supercell relaxed without it, which lies 0.08 eV under the undistorted crystal. A learned potential (PET-OMat) gave DFT its first guess. It finds the crystal itself ready to distort, as DFT does, so it didn't look for other minima, and one may be lower.", "The remaining notes are on the crystal's structure and ground state.", "The crystal lies 33 meV per atom above another structure of this formula, one from Alexandria in space group P4/mmm."]}, "run_times": {"this_property": ["The learned potential PET-OMat, relaxations of a supercell with a vacancy (63 atoms, 1 defect position): 29 s on 16 vCPUs (AMD EPYC).", "r²SCAN relaxation in a fixed cell, 2 runs (3×3×3 k-mesh): 5.6 min (63 atoms, 7 steps) and 5.8 min (64 atoms, 6 steps) on 16 vCPUs (AMD EPYC).", "r²SCAN single point, 5 runs: from 1.7 min (63 atoms, 3×3×3 k-mesh) to 7.4 min (64 atoms, 128 k-points) on 16 vCPUs, summing to 21 min.", "r²SCAN single point, 2 runs (8 atoms): 3 s (6×6×6 k-mesh) and 7 s (1,024 k-points) on 4 vCPUs (AMD EPYC).", "Together these used 8.8 vCPU-hours.", "Its runs, timed or not, include those on the perfect crystal, but not any shared ones behind its element's energy."]}}